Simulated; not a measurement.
{"formula": "K3TeO4F", "space_group": "P-43m", "property": "band gap", "method": {"name": "HSE06, without phonons or spin–orbit coupling, but for the values that name the coupling", "program": "dft", "known_error": "In our tests on crystals other than halides to which it gave 4 to 6 eV, HSE06 missed 14 measured band gaps by 0.4 eV on average, nearly always too narrow, and 28 edges of absorption by as much, either way."}, "notes": ["The change that spin–orbit coupling makes to the gap is from HSE06 made self-consistent with it."], "values": {"band_gap_eV": 5.08, "gap_type": "direct", "valence_top_at": "Γ", "conduction_bottom_at": "Γ", "least_direct_gap_eV": 5.08, "band_gap_with_spin_orbit_eV": 5.07, "least_direct_gap_with_spin_orbit_eV": 5.07}, "structure": {"cell": {"a": 5.662}, "sites": [["K", "3c", 0, 0.5, 0.5], ["Te", "1a", 0, 0, 0], ["O", "4e", 0.1856, 0.1856, 0.1856], ["F", "1b", 0.5, 0.5, 0.5]], "relaxed_in": "r²SCAN", "starting_structure": "a calculated one, made by putting other elements into a structure from the Materials Project or the Crystallography Open Database and relaxing it with the learned potential PET-OMat"}, "ground_state": {"method": "r²SCAN", "program": "dft", "energy_above_hull_meV_per_atom": 49, "band_gap_eV": 3.69, "band_gap_with_spin_orbit_eV": 3.68, "magnetic_order": "none"}, "notes_on_the_results": {"notes": ["The valence bands are as high at X, to within 0.01 eV."]}, "run_times": {"this_property": ["HSE06 single point (9 atoms, 32 k-points): 9 s on 16 vCPUs (Intel Xeon).", "HSE06 single point with band energies (9 atoms, 3×3×3 k-mesh, bands at 1 k-point): 5 s on 16 vCPUs (AMD EPYC).", "HSE06+SOC single point with band energies (9 atoms, 3×3×3 k-mesh, bands at 1 k-point): 70 s on 16 vCPUs (Intel Xeon).", "Together these used 22 vCPU-minutes."]}}